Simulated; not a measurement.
{"formula": "CsPdTc2O8", "space_group": "C2/m", "property": "refractive index and optical absorption", "method": {"name": "r²SCAN by independent particles, moved to HSE06's gap, without excitons, local fields, phonons or spin–orbit coupling", "program": "dft", "known_error": "We have no test on magnets, and in our tests on 54 other crystals with direct gaps over 1.2 eV, it missed the refractive index measured below the gap by 3% on average."}, "notes": ["The onsets share the error of HSE06's gap. In our one test on a magnet of a 4d or 5d metal HSE06's gap was about 2 eV wider than the measured one, and in 44 magnetic insulators of 3d metals it missed by 0.7 eV on average.", "Coordinates of k are in the reciprocal axes of the conventional cell.", "The remaining notes are on the crystal's structure and ground state.", "r²SCAN can choose the wrong magnetic order, or give one to a crystal that really has none."], "caution": "Some of these results are doubtful; see the notes after them.", "values": {"refractive_index_at_long_wavelengths": 2.42, "electronic_permittivity": 5.86, "refractive_index_at_589_nm": 2.98, "refractive_index_at_589_nm_by_polarisation": {"at 5° from c": 2.44, "nearly perpendicular to the bc plane": 2.7, "along b": 3.67}, "birefringence_at_long_wavelengths": 0.441, "birefringence_at_589_nm": 1.227, "abbe_number": null, "onset_of_direct_absorption_at_1_per_μm_eV": 1.26, "onset_above_band_gap_eV": 0.04, "onset_of_direct_absorption_at_10_per_μm_eV": 2.14, "direct_absorption_at_589_nm_per_μm": 6.3, "efficiency_of_an_ideal_solar_cell_0.5_μm_thick_by_direct_absorption_percent": 31.5}, "structure": {"cell": {"a": 8.609, "b": 6.208, "c": 8.425, "beta": 100.83}, "sites": [["Cs", "2a", 0, 0, 0], ["Pd", "2c", 0, 0, 0.5], ["Tc", "4i", 0.3986, 0, 0.7012], ["O", "4i", 0.2447, 0, 0.5344], ["O", "4i", 0.3275, 0, 0.8784], ["O", "8j", -0.0118, 0.272, 0.308]], "relaxed_in": "r²SCAN", "starting_structure": "a calculated one from the Alexandria database"}, "ground_state": {"method": "r²SCAN", "program": "dft", "energy_above_hull_meV_per_atom": 52, "magnetic_order": "ferromagnetic", "kind_of_order_is_decided_in_this_method": false}, "notes_on_the_results": {"notes": ["Every transition is moved up by 1.06 eV, which makes the least direct gap 1.26 eV, as in HSE06. The band gap in HSE06 is 1.22 eV, and without phonons nothing is absorbed between the two.", "The transition across r²SCAN's least direct gap, at a point near k = (0, 0.46, 0), is weak: its Kane energy 2|p|²/m is 0.03 eV, as a mean over polarisations. No transition at that point up to 3.0 eV higher has a mean Kane energy of 1 eV.", "The polarisations' onsets lie close together: their spread, from where one reaches 1 per μm to where all do, is 0.03 eV.", "Up to 8 eV, the mean ε₂, smoothed by 0.1 eV, has peaks of 2.2 at 1.4 eV, 5.9 at 2.7 eV, 3.1 at 3.7 eV and 6.3 at 5.8 eV.", "Light of 589 nm lies above the direct gap, so the index there is the real part of a complex one, which we haven't tested and which can change fast with the wavelength. The mean index rises by 0.1286 from 656 to 486 nm, for an Abbe number of 15.4, which doesn't count, since the crystal absorbs at or near those wavelengths.", "Sunlight (AM1.5G) offers 38.8 mA/cm² above the band gap of 1.22 eV, of which a film 500 nm thick on a mirror, with no reflection at its front, absorbs 36.8. With only the radiative loss of a perfect absorber with that gap, a film's efficiency would be 31.5%. That is as uncertain as the absorption near the edge.", "The shift exceeds the gap that it corrects, so the strength of the absorption near the edge is uncertain. Where that absorption is strong, the index is uncertain too, even at long wavelengths. In a magnet one shift for all transitions is crude, and those within an ion's own shell, which colour many such crystals, are missing.", "HSE06 can hold up moments and open a false gap in a compound of a 4d or 5d metal that is really a metal, as many ruthenates and molybdates are.", "The remaining notes are on the crystal's structure and ground state.", "The magnetic order is undecided, since the lowest states are too close to rank with confidence.", "The gap depends on the order: in r²SCAN and on the same k-points, another state, with opposed spins and no net moment, has a gap that is 0.17 eV wider.", "Without a U, the gap in r²SCAN of a compound with moments on an open d shell can be several times too narrow."]}, "run_times": {"this_property": ["HSE06 single point with band energies (12 atoms, 30 k-points, bands at 7 k-points, spin-polarised): 34 s on 16 vCPUs (Intel Xeon).", "r²SCAN single point with independent-particle optics (12 atoms, 180 k-points, 112 bands, k·p interpolation between the k-points, spin-polarised): 76 s on 16 vCPUs (Intel Xeon).", "r²SCAN single point with independent-particle optics (12 atoms, 180 k-points, 1 k-point for the optics, 30 empty bands, spin-polarised): 18 s on 16 vCPUs (AMD EPYC).", "Together these used 34 vCPU-minutes."]}}